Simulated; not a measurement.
{"formula": "BaNiO3", "space_group": "P6_3/mmc", "property": "surface energy and band edges", "of": {"face": "(2 0 -2 1)", "terminations": ["2 O, with Ni at 0.09 Å beneath it as cut", "Ba, with O at 0.17 Å beneath it as cut"]}, "method": {"name": "r²SCAN+U (U = 2.4 eV on Ni) on a slab", "program": "dft"}, "notes": ["The cut breaks 29.7 Ba–O (2.83 to 3.01 Å) and 4.9 Ni–O (1.87 Å) bonds per nm², for the two new faces together.", "The slab's two sides differ, so its energy and stress are their means, and any pair of numbers is in the order of the terminations.", "With a U, the d or f electrons at a face may have several states, and no other was sought.", "The slab is bare and stoichiometric. A learned potential (PET-OMat) chose its cut.", "The remaining notes are on the crystal's structure and ground state.", "In a compound of low-spin Fe, Co or Ni without moments, the gap in r²SCAN+U can be too wide as well as too narrow."], "caution": "Some of these results are doubtful; see the notes after them.", "values": {"mean_surface_energy_J_per_m2": null, "ionisation_energy_eV": null, "electron_affinity_eV": null}, "structure": {"cell": {"a": 5.65, "c": 4.779}, "sites": [["Ba", "2c", "1/3", "2/3", 0.25], ["Ni", "2a", 0, 0, 0], ["O", "6h", 0.8532, 0.7064, 0.25]], "relaxed_in": "r²SCAN+U (U = 2.4 eV on Ni)", "starting_structure": "a measured one from the Crystallography Open Database", "slab": {"atoms": 80, "thickness_A": 17.4, "surface_cell": {"a": 5.65, "b": 11.1, "gamma": 75.3}}}, "ground_state": {"method": "r²SCAN+U", "program": "dft", "energy_above_hull_meV_per_atom": 0, "magnetic_order": "none"}, "notes_on_the_results": {"notes": ["As cut, the slab has an electric field inside, from a polar cut or from charge that passes between its sides, and it wasn't relaxed. Another termination of this face needn't have one. Such a field tilts a slab's levels, and makes its energy depend on its thickness. So its figures are unreliable, and none is given as a value."], "on_the_method": {"known_error": "None applies, since it gives no value."}}, "run_times": {"this_property": ["The learned potential PET-OMat, first guess at the structure, which DFT may not use (10 atoms): 7 s on 4 vCPUs (AMD EPYC).", "The learned potential PET-OMat, screening and relaxations of candidate slabs, 3 runs (at most 128 atoms): from 86 s (1 face) to 4.4 min (12 faces) on 16 vCPUs, summing to 8.2 min.", "r²SCAN+U relaxation in a fixed cell, 7 runs (cell with vacuum): from 13 s (50 atoms, 12 k-points, 3 steps) to 9.6 min (160 atoms, 16 k-points, 7 steps) on 16 vCPUs (AMD EPYC), summing to 18 min.", "r²SCAN+U single point, 7 runs: from 7 s (10 atoms, 135 k-points) to 1.8 min (10 atoms, 1,500 k-points) on 4 vCPUs (AMD EPYC), summing to 3.4 min.", "r²SCAN+U single point, 9 runs: from 16 s (40 atoms, 15 k-points, cell with vacuum) to 5.0 min (80 atoms, 50 k-points, cell with vacuum) on 16 vCPUs, summing to 17 min.", "r²SCAN+U single point with band energies, 3 runs (cell with vacuum): from 54 s (50 atoms, 20 k-points, bands at 28 k-points) to 7.8 min (160 atoms, 25 k-points, bands at 14 k-points) on 16 vCPUs (AMD EPYC), summing to 9.7 min.", "r²SCAN+U single point with band energies (10 atoms, 80 k-points, bands at 1 k-point): 5 s on 4 vCPUs (AMD EPYC).", "HSE06 single point with band energies (10 atoms, 80 k-points, bands at 2 k-points): 14 s on 16 vCPUs (Intel Xeon).", "HSE06 single point, 2 runs (cell with vacuum): 3.0 min (30 atoms, 9 k-points) and 9.7 min (40 atoms, 6 k-points) on 16 vCPUs (Intel Xeon).", "HSE06 single point, out of memory (100 atoms, 4 k-points, cell with vacuum): 57 s on 16 vCPUs (AMD EPYC).", "Together these used 18 vCPU-hours.", "These runs were for 4 cuts of its faces together."]}}